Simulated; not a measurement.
{"formula": "PtSbTe4", "space_group": "P2/m", "property": "one free layer's structure and bands, and the energy to peel it off the crystal", "method": {"name": "r²SCAN+rVV10", "program": "dft", "known_error": "In our tests its exfoliation energies lay within the wide scatter of measurements for three crystals and 35% under the one measurement for a fourth, and of gapless layers only graphene has been compared, whose work function it put 0.3 eV too low."}, "notes": ["Energies are for each Å² that the layer has in the crystal.", "The layer's values leave out spin–orbit coupling.", "The shortest contact between the crystal's layers is Te–Te.", "The layer was relaxed with about 14 Å of vacuum between its images, keeping its symmetry, and wasn't tested for distortions or unstable vibrations. Its cell is converged to about 0.3% by its stress, with any steps made between relaxations in fixed cells.", "The space group and the ground state are the bulk crystal's, as are the sizes of the errors in the later notes, though their warnings about the method hold for the layer too."], "values": {"exfoliation_energy_meV_per_Å2": 23.5, "exfoliation_energy_meV_per_atom": 116, "layer_band_gap_eV": 0.0, "layer_states_at_fermi_level_per_eV_per_atom": 0.37, "layer_work_function_eV": 4.73, "layer_magnetic_order": "none", "layer_thickness_between_outermost_nuclei_Å": 3.4, "layer_strain_when_freed_percent": {"least": -4.2, "greatest": -2.0}, "layer_spacing_in_the_crystal_Å": 5.77, "shortest_contact_between_layers_Å": 3.4}, "structure": {"free_layer": {"layer_group_in_its_standard_setting": "p2/m11", "cell": {"a": 4.024, "b": 6.875, "gamma": 90.0}, "columns": ["element", "x", "y", "height_Å"], "atoms": [["Pt", 0.0, 0.0, 0.0], ["Sb", 0.5, 0.5, 0.0], ["Te", 0.0, 0.3051, -1.7], ["Te", 0.5, 0.8641, -1.551], ["Te", 0.5, 0.1359, 1.551], ["Te", 0.0, 0.6949, 1.7]], "relaxed_in": "r²SCAN+rVV10"}, "bulk_crystal": {"cell": {"a": 5.769, "b": 4.106, "c": 7.177, "beta": 90.77}, "sites": [["Pt", "1a", 0, 0, 0], ["Sb", "1f", 0, 0.5, 0.5], ["Te", "2m", 0.2904, 0, 0.3076], ["Te", "2n", 0.2565, 0.5, 0.8644]], "relaxed_in": "r²SCAN+rVV10", "starting_structure": "a calculated one from the Alexandria database"}}, "ground_state": {"method": "r²SCAN+rVV10", "program": "dft", "energy_above_hull_meV_per_atom": 59, "magnetic_order": "none"}, "run_times": {"this_property": ["r²SCAN+rVV10 single point, 11 runs (6 atoms): from 13 s to 32 s (both of those: 1,344 k-points) on 16 vCPUs (AMD EPYC), summing to 3.9 min.", "r²SCAN+rVV10 single point, 2 runs (6 atoms, 112 k-points, cell with vacuum): 27 to 29 s each on 4 vCPUs (AMD EPYC).", "r²SCAN+rVV10 relaxation in a fixed cell, 6 runs (6 atoms, 112 k-points, cell with vacuum): from 13 s to 15 s (both of those: 4 steps) on 16 vCPUs (AMD EPYC), summing to 86 s.", "r²SCAN+rVV10 single point with band energies (6 atoms, 112 k-points, bands at 148 k-points, cell with vacuum): 14 s on 16 vCPUs (AMD EPYC).", "Together these used 92 vCPU-minutes."]}}